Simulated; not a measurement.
{"formula": "Y4CoIn", "space_group": "C2/c", "property": "electric field gradients and quadrupole couplings", "method": {"name": "r²SCAN", "program": "dft", "known_error": "In our tests on 74 crystals, none a known magnet or with a U, 83 quadrupole couplings lay typically 10% from the measured ones, but small ones can be far off, and in four salts with nearly degenerate d orbitals Fe's Mössbauer splittings were mostly 1.6 to 3 times too large."}, "notes": ["The gradients are for atoms at rest. Vzz is the tensor's principal value of largest size. A coupling is the size of eQVzz/h, for the isotope's tabulated quadrupole moment Q (Stone, IAEA, INDC(NDS)-0833, 2021). A site's number counts its element's sites in the structure's order.", "Spin–orbit coupling is left out, which can move the gradients at and beside In. In our tests it moved some heavy elements' by next to nothing, and Bi's in Bi₂Se₃ by over half.", "The gradients are those of the magnetic state, whose order, uneven filling of the orbitals or slight distortion can give a site a gradient or an asymmetry that the structure's symmetry forbids. Where it makes a site's atoms differ, the largest is given. An NQR line leaves out the hyperfine field of that order, which would split it.", "The remaining notes are on the crystal's structure and ground state.", "r²SCAN puts the magnetic metals Cr, Fe and Co too low in energy beside many of their compounds, so one that has been made can seem unstable, most of all where that element is among its competing phases.", "r²SCAN can give a metal moments that are too large, or that the real one lacks, and can choose the wrong order."], "caution": "Some of these results are doubtful; see the notes after them.", "values": {"sites": {"Y1": {"Vzz_1e21_V_per_m2": 3.18, "asymmetry": 0.86}, "Y2": {"Vzz_1e21_V_per_m2": 3.58, "asymmetry": 0.92}, "Co": {"Vzz_1e21_V_per_m2": 1.23, "asymmetry": 0.79, "isotope": "59Co", "quadrupole_coupling_size_MHz": 12.5, "highest_NQR_line_MHz": 2.5}, "In": {"Vzz_1e21_V_per_m2": 10.0, "asymmetry": 0.76, "Vzz_axis": "along c", "isotope": "115In", "quadrupole_coupling_size_MHz": 187, "highest_NQR_line_MHz": 29.7}}}, "structure": {"cell": {"a": 8.674, "b": 12.85, "c": 6.187, "beta": 107.49}, "sites": [["Y", "8f", 0.1068, 0.1664, 0.0461], ["Y", "8f", 0.2193, 0.4217, 0.3951], ["Co", "4e", 0, 0.0011, 0.25], ["In", "4e", 0, 0.6256, 0.25]], "relaxed_in": "r²SCAN", "starting_structure": "a guess, made by putting other elements into a known structure and scaling its cell"}, "ground_state": {"method": "r²SCAN", "program": "dft", "energy_above_hull_meV_per_atom": 68, "magnetic_order": "antiferromagnetic"}, "notes_on_the_results": {"notes": ["By Löwdin's projections, In's p orbital along the axis of Vzz holds 0.88 electrons, and the two across it 0.95 each on average. These counts move charge from anions to cations, so they compare only between sites with like neighbours, and to about 0.03 electron. In our tests an imbalance of under 0.2 electron followed the gradient poorly.", "At Y1, Y2 and Co, a coarser mesh of k-points may change the gradient by up to a quarter, or by 0.04 × 10²¹ V/m² where it is small.", "Where the asymmetry is near 1, Vzz's sign and axis say little.", "The remaining notes are on the crystal's structure and ground state.", "The crystal's relaxation moved far from the starting structure.", "Another structure of this formula, one built by analogy with a form of Y₄IrIn, in space group F-43m, lies 28 meV per atom below the crystal."]}, "run_times": {"this_property": ["r²SCAN single point with electric field gradients, 2 runs (24 atoms, spin-polarised): 69 s (144 k-points) and 6.1 min (288 k-points) on 16 vCPUs.", "r²SCAN single point (24 atoms, 144 k-points, spin-polarised): 3.5 min on 16 vCPUs (Intel Xeon).", "Together these used 2.9 vCPU-hours."]}}